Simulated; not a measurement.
{"formula": "BiOCl", "space_group": "P4/nmm", "property": "the optical frequencies, with the atoms that move in each", "method": {"name": "lattice dynamics at Γ, starting from the crystal as relaxed in r²SCAN+D3", "program": "our DFT code", "run_in": "r²SCAN+D3", "as_run": ["Our DFT code calculated the vibrations at Γ by perturbation theory in r²SCAN+D3, for the relaxed crystal."], "in_general": "The harmonic frequencies at the zone centre of the primitive cell are calculated in the ground state's own method and magnetic order, for a metal or an insulator. They leave out the longitudinal shift, anharmonicity and the rest of the zone, so they can't show that a crystal is stable. Against 15 or more crystals' measurements, r²SCAN's and HSE06's highest frequency was typically 2 or 3% off, more if soft. Our DFT code gives the force constants, or VASP the forces on displaced atoms, from which our own scripts take them. The scripts impose the crystal's symmetry and the acoustic sum rule, and find the modes."}, "notes": ["Our DFT code calculated the vibrations at Γ by perturbation theory in r²SCAN+D3, for the relaxed crystal."], "structure": {"origin_choice": 2, "cell": {"a": 3.886, "c": 7.393}, "sites": [["Bi", "2c", 0.25, 0.25, 0.1697], ["O", "2a", 0.75, 0.25, 0], ["Cl", "2c", 0.25, 0.25, 0.6496]], "relaxed_in": "r²SCAN+D3", "starting_structure": "a measured one from the Crystallography Open Database"}, "values": {"lowest_optical_vibration_at_Γ_in_cm⁻¹": 69, "highest_vibration_at_Γ_without_the_longitudinal_shift_in_cm⁻¹": 488}, "notes_on_the_results": {"notes": ["Optical vibrations at Γ in cm⁻¹, each with the element that has the largest share of its kinetic energy: 69 (×2, 100% Bi), 86 (×2, 79% Cl), 135 (84% Cl), 149 (×2, 100% Cl), 149 (78% Bi), 203 (78% Cl), 290 (×2, 90% O), 403 (100% O), 452 (×2, 100% O), 488 (93% O). In a polar crystal these are the transverse frequencies.", "Each element's frequency in cm⁻¹, if one of its atoms moved in every primitive cell, all in step, with the other atoms held, as a root mean square over sites and directions: Bi 96, O 397 and Cl 145. That leaves out the forces between an atom and its own copies, the nearest 3.9 Å away, so an atom that moved alone could be far faster. The root mean square of all the frequencies at Γ, with the three acoustic ones as zero, is 250 cm⁻¹."]}, "run_times": {"this_calculation": ["Our DFT code, r²SCAN+D3 DFPT Γ-point phonons with their ground state (6 atoms, 72 k-points): 26 s on 4 vCPUs (AMD EPYC)."]}}